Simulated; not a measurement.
{"formula": "InHfNbO6", "space_group": "P-31c", "property": "spin–orbit splittings at the band edges", "method": {"name": "r²SCAN with spin–orbit coupling", "program": "dft", "known_error": "In our tests on 11 semiconductors with no atom heavier than tellurium, r²SCAN's split-off energies were typically 5% under the measured ones (in Carrier and Wei, arXiv:cond-mat/0403409), while its gaps are usually too narrow, and its spin splittings have had only one test against measurement (Sakano et al., arXiv:1205.3005)."}, "notes": ["The bands, and so the gap, were made self-consistent with spin–orbit coupling, with no atom moved.", "The crystal has an inversion, which with time reversal keeps every level twofold, so no band's spins are split.", "Coordinates of k are in the reciprocal axes of the conventional cell.", "The remaining notes are on the crystal's structure and ground state.", "In a wide-gap oxide of Ti, V, Nb, Ta, Mo or W, the gap in r²SCAN is typically 0 to 15% below the measured edge of absorption, by our tests."], "structure": {"cell": {"a": 5.307, "c": 9.1}, "sites": [["In", "2b", 0, 0, 0], ["Hf", "2c", "1/3", "2/3", 0.25], ["Nb", "2d", "2/3", "1/3", 0.25], ["O", "12i", 0.0124, 0.3535, 0.6331]], "relaxed_in": "r²SCAN", "starting_structure": "a calculated one from the Alexandria database"}, "values": {"r²SCAN_gap_without_the_coupling_eV": 3.24, "r²SCAN_gap_with_the_coupling_eV": 3.24, "valence_top_at": "Γ", "conduction_bottom_at": "near k = (0.33, 0.33, 0.46)", "valence_spin_splitting_meV": 0, "valence_spin_splitting_coefficient_α_eV_Å": 0, "conduction_spin_splitting_meV": 0, "conduction_spin_splitting_coefficient_α_eV_Å": 0}, "ground_state": {"method": "r²SCAN", "program": "dft", "energy_above_hull_meV_per_atom": 101, "magnetic_order": "none"}, "notes_on_the_results": {"notes": ["Without the coupling, the valence edge at Γ has three levels within 83 meV. With it, the second pair of levels there lies 77 meV lower than the first, and the third 90 meV lower. The closest fit to one threefold level has a split-off energy of 18 meV. That doesn't count as a value, since unrelated levels can fit so small an energy by chance.", "Without the coupling, the conduction edge isn't a threefold level that lies clear of the other bands, so it gets no split-off energy."]}, "run_times": {"this_property": ["r²SCAN+SOC single point with band energies (18 atoms, 48 k-points, with a search for the band edges over many further k-points): 13 s on 16 vCPUs (AMD EPYC)."]}}